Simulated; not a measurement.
{"formula": "Ti2Rh6B", "space_group": "Fm-3m", "property": "phonon spectrum", "method": {"name": "harmonic phonons by finite displacements in r²SCAN", "program": "The DFT code for the forces and phonopy 4.13 for the interpolation, with our own scripts for the force constants and sums", "known_error": "In our tests on crystals that r²SCAN makes metals without moments, the entropy at 298 K was typically 2% from the measured one and at worst 13% too low (13 crystals), the highest optical frequency at Γ, without any longitudinal shift, typically 4% and at worst 14% (14), and the zone's boundary wasn't tested."}, "notes": ["The force constants are from frozen waves at 3 distinct wavevectors, on a superlattice that is at least 11 Å across.", "The electrons are smeared by 0.15 eV, which weakens any anomaly that comes from the Fermi surface.", "The sums over the modes are given whether or not the crystal survives to each temperature, and leave out anharmonicity, thermal expansion and the electrons' part.", "The k-points can move a metal's low modes far: in our tests a denser mesh raised one by half in one metal, and made a large imaginary one real in another.", "An instability that the Fermi surface causes between the calculated wavevectors could be missed, as could a weak one to a uniform strain.", "The Debye temperature is that of a Debye spectrum with the same mean frequency, and can lie far from the usual one, which rests on the sound waves.", "The dispersion's lines are in the reciprocal axes of the conventional cell, and run from Γ up to the wave that doubles the primitive cell. A point with * is interpolated, which is least sure for the lowest branches, and can make a real mode imaginary."], "values": {"has_imaginary_modes": false, "highest_frequency_cm-1": 676, "optical_frequencies_at_gamma_cm-1": [92, 92, 92, 144, 144, 144, 157, 157, 157, 164, 164, 164, 194, 194, 194, 220, 220, 224, 224, 224, 308, 664, 664, 664], "frequencies_at_zone_boundary_cm-1": {"L": [96, 96, 109, 109, 116, 135, 159, 159, 163, 163, 168, 178, 180, 180, 181, 181, 185, 185, 212, 219, 246, 246, 246, 287, 665, 665, 676], "X": [103, 109, 109, 121, 121, 146, 147, 147, 158, 164, 164, 180, 180, 191, 191, 194, 200, 212, 221, 225, 225, 237, 256, 288, 669, 669, 671]}, "dispersion_cm-1": {"(ζ, 0, 0)": {"ζ = 0": [0, 0, 0, 92, 92, 92, 144, 144, 144, 157, 157, 157, 164, 164, 164, 194, 194, 194, 220, 220, 224, 224, 224, 308, 664, 664, 664], "ζ = 1/2*": [69, 69, 98, 110, 110, 124, 153, 153, 158, 164, 164, 173, 173, 173, 180, 188, 188, 204, 204, 220, 223, 223, 253, 297, 666, 666, 668], "ζ = 1": [103, 109, 109, 121, 121, 146, 147, 147, 158, 164, 164, 180, 180, 191, 191, 194, 200, 212, 221, 225, 225, 237, 256, 288, 669, 669, 671]}, "(ζ, ζ, 0)": {"ζ = 0": [0, 0, 0, 92, 92, 92, 144, 144, 144, 157, 157, 157, 164, 164, 164, 194, 194, 194, 220, 220, 224, 224, 224, 308, 664, 664, 664], "ζ = 1/2*": [90, 92, 109, 113, 119, 141, 151, 154, 156, 166, 169, 175, 181, 184, 184, 188, 197, 199, 205, 211, 220, 246, 257, 288, 665, 668, 672], "ζ = 1": [103, 109, 109, 121, 121, 146, 147, 147, 158, 164, 164, 180, 180, 191, 191, 194, 200, 212, 221, 225, 225, 237, 256, 288, 669, 669, 671]}, "(ζ, ζ, ζ)": {"ζ = 0": [0, 0, 0, 92, 92, 92, 144, 144, 144, 157, 157, 157, 164, 164, 164, 194, 194, 194, 220, 220, 224, 224, 224, 308, 664, 664, 664], "ζ = 1/4*": [58, 58, 102, 103, 103, 112, 148, 155, 155, 160, 160, 172, 173, 173, 190, 190, 190, 193, 193, 201, 235, 240, 240, 298, 664, 664, 670], "ζ = 1/2": [96, 96, 109, 109, 116, 135, 159, 159, 163, 163, 168, 178, 180, 180, 181, 181, 185, 185, 212, 219, 246, 246, 246, 287, 665, 665, 676]}}, "density_of_states": {"bin_width_cm-1": 40, "percent_of_modes": [0, 2, 14, 18, 31, 15, 6, 4, 0, 0, 0, 0, 0, 0, 0, 0, 11]}, "mean_frequency_cm-1": 229, "mean_frequency_by_element_cm-1": {"Ti": 188, "Rh": 176, "B": 635}, "debye_temperature_of_the_mean_frequency_K": 440, "widest_gap_cm-1": 356, "branch_groups": [{"branches": 23, "range_cm-1": [0, 267], "kinetic_energy_percent": {"Rh": 73, "Ti": 26}}, {"branches": 1, "range_cm-1": [280, 308], "kinetic_energy_percent": {"Rh": 100}}, {"branches": 3, "range_cm-1": [664, 676], "kinetic_energy_percent": {"B": 93}}], "zero_point_energy_meV_per_atom": 42.6, "vibrational_free_energy_meV_per_atom": {"50 K": 42, "100 K": 40, "200 K": 25, "298 K": 1, "600 K": -116, "1000 K": -328}, "vibrational_entropy_J_per_K_mol_atoms": {"50 K": 1.7, "100 K": 8.0, "200 K": 19.8, "298 K": 28.2, "600 K": 44.5, "1000 K": 56.9}, "isochoric_heat_capacity_J_per_K_mol_atoms": {"50 K": 4.9, "100 K": 13.5, "200 K": 19.9, "298 K": 22.1, "600 K": 24.1, "1000 K": 24.6}, "isochoric_specific_heat_at_298_K_J_per_g_K": 0.274, "mean_on_site_force_constant_N_per_m": {"Ti": 101, "Rh": 222, "B": 267}, "rms_displacement_along_one_axis_at_298_K_Å": {"Ti": 0.072, "Rh": 0.061, "B": 0.068}, "rms_displacement_along_one_axis_at_0_K_Å": {"Ti": 0.044, "Rh": 0.033, "B": 0.053}}, "structure": {"cell": {"a": 7.835}, "sites": [["Ti", "8c", 0.25, 0.25, 0.25], ["Rh", "24e", 0.2582, 0, 0], ["B", "4a", 0, 0, 0]], "relaxed_in": "r²SCAN", "starting_structure": "a calculated one from the Materials Project"}, "ground_state": {"method": "r²SCAN", "program": "dft", "energy_above_hull_meV_per_atom": 0, "magnetic_order": "none"}, "notes_on_the_results": {"notes": ["The zone's boundary is listed only where a wave doubles the cell. The softest mode there has 93% of its kinetic energy on Rh, and moves the atoms mostly across the wavevector. Rh moves furthest."]}, "run_times": {"this_property": ["r²SCAN single point (9 atoms, 10×10×10 k-mesh): 14 s on 4 vCPUs (AMD EPYC).", "r²SCAN single point, 11 runs: from 33 s (9 atoms, 10×10×10 k-mesh) to 79 s (18 atoms, 500 k-points) on 16 vCPUs (AMD EPYC), summing to 11 min.", "phonopy, phonon spectrum and thermal properties from given force constants (9 atoms): 2 s on 4 vCPUs (AMD EPYC).", "phonopy, phonon density of states from given force constants (9 atoms): 2 s on 4 vCPUs (AMD EPYC).", "phonopy, phonon dispersion from given force constants (9 atoms): 1 s on 4 vCPUs (AMD EPYC).", "Together these used 2.9 vCPU-hours."]}}